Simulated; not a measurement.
{"fragment": "CH2CHCH(CH2)O", "formula": "C4H6O", "face": "Ir(100)", "about": "Part of a network of reactions for the thermal atomic layer deposition of Ir on itself. The slab was cut from the crystal at rev-vdW-DF2's lattice (a = 3.859 Å), and is 7.7 Å thick, with its lowest 60% of atoms held. In rev-vdW-DF2 its surface energy is 22% above that of the lowest face that was tried, (111). In rev-vdW-DF2's tests of this slab with Cl, CO and an adatom, a finer k-mesh than the energies' moved an energy of adsorption by up to 0.009 eV (0.5%), a wider cell (where the site was the same) by 0.02 eV (0.9%), and more held layers by 0.06 eV (3.3%), where the percentages are of those energies' mean size. This face is as it was cut. A real clean Ir(100) takes on a denser, nearly hexagonal top layer, which many adsorbates undo, and which wasn't calculated.", "method": "Plane-wave PAW DFT. rev-vdW-DF2 made the structures and vibrations, from starts that learned potentials proposed, and r²SCAN+rVV10, optB88-vdW and RPBE are single points on those structures. optB88-vdW is close kin to rev-vdW-DF2, so their agreement shows little, and RPBE has no dispersion, so it binds large fragments too weakly. A star marks what is adsorbed. Each fragment is alone in its cell on a clean face, where a film that grows is crowded and rough. Energies are electronic, with no zero-point energy unless they say so. The slab is Ir80, with its lowest 48 atoms held, in a cell of 1.19 nm² by 25 Å, with a dipole correction. Its k-mesh is 2×2 shifted for structures and 3×3 shifted for energies, which are extrapolated from a Gaussian smearing of 0.2 eV. Each energy had a search for lower electronic states. rev-vdW-DF2's also tested for a magnet, and the other methods have spin only where it found one. Free molecules and solids were relaxed in rev-vdW-DF2 too, in cells and meshes of their own, and each method has one cutoff for them and the slab. Atoms count as bonded within 1.22 times the sum of their covalent radii plus 0.1 Å, and hollows of different stacking aren't told apart. Wavenumbers are with the slab held still, so by the reduced mass the stretch of a bond to one of its atoms is too low, by up to about half where that atom is much the lighter.", "search": "The learned potential PET-MAD relaxed 112 starts, which were made by docking it at random sites. It then tried 96 changes to the lowest. Another learned potential relaxed 144 more starts. DFT relaxed 5 of the proposed structures.", "known_errors": ["Against 9 binding energies of H, O and small molecules on Ru, Rh and Ir, derived from measurements, the mean absolute error was 0.33 eV (29% of the mean size) in rev-vdW-DF2, 0.49 (43%) in r²SCAN+rVV10, 0.33 (29%) in optB88-vdW and 0.29 (25%) in RPBE. In rev-vdW-DF2, all of them were too strong. RPBE's error is mostly that of NH₃ and two alkanes, which it binds too weakly or not at all. In rev-vdW-DF2, 7 differences between them of over 0.2 eV (0.61 on average) were 25% off, and 100% had the right sign. So rev-vdW-DF2 missed our pass mark (0.2 eV and 25%, with differences under 50% off and 85% right in sign). Trends between faces are barely tested. No measured case had a halogen, a precursor or a large ligand, or was on Mo or a compound.", "A random 75 early fragments were searched again, about three times as hard and from another seed. In rev-vdW-DF2 that found a state over 0.1 eV lower (3% of a mean formation energy) in 6 of them, by at most 0.8 eV. The larger ones among them had had about 50 to 65 starts on PET-MAD, where later ones have 112."], "first_starts_that_became_something_else_on_PET-MAD": {"CH2CHC(CH2)O* + H*": 15, "cyclo[CH(CHCH2)CH2O]*": 9, "CH2CHCHO* + CH2*": 4, "CH2CHCH2CHO*": 2, "others": 9}, "formation_energy_eV": {"reaction": "4 CH4(g) + H2O(g) → CH2CHCH(CH2)O* + 6 H2(g)", "rev-vdW-DF2": 2.61, "r²SCAN+rVV10": 2.75, "optB88-vdW": 2.6, "RPBE": 4.68, "range": "2.08 eV, 66% of their mean size (0.15 eV without RPBE)", "signs": "agree"}, "in_rev-vdW-DF2": {"bonded": "C to 1 Ir (×3); O to 2 Ir", "bonds_to_the_slab_Å": {"C1–Ir(s)": [2.2], "C4–Ir(s)": [2.16], "C8–Ir(s)": [2.11], "O11–Ir(s)": [2.09, 2.14]}, "own_bonds_Å": {"C1–C4": 1.43, "C4–C6": 1.51, "C6–C8": 1.52, "C6–O11": 1.47}, "bader_charge_e": -0.56, "bader_charges_e": {"C1": -0.11, "C4": -0.1, "C6": 0.44, "C8": -0.14, "O11": -0.9}, "work_function_eV": {"clean": 5.81, "with_it": 5.05}, "d_band_centre_of_the_bonded_atoms_when_clean_eV": -2.02, "largest_move_of_a_slab_atom_Å": 0.16, "wavenumbers_cm-1": "116 151 198 334 352 355 439 445 485 528 663 707 762 802 849 913 945 972 1049 1079 1121 1186 1228 1278 1347 1395 1444 2857 2947 3000 3022 3030 3113", "poses_and_their_eV_above_it_on_the_structures_mesh": [["C to 1 Ir (×3); O to 2 Ir", 0.0], ["C to 1 Ir (×3); O to 1 Ir", 0.22], ["C to 1 Ir (×3); O to 2 Ir", 0.25], ["C to 1 Ir (×3); O to 1 Ir", 0.27], ["C to 1 Ir (×2); C to 2 Ir; H to 1 Ir; O to 1 Ir", 0.44]], "structure_Å": "C1 0.00 0.00 2.23; H2 -0.85 -0.64 2.46; H3 0.97 -0.40 2.52; C4 -0.16 1.42 2.19; H5 0.71 2.03 2.46; C6 -1.48 2.11 2.41; H7 -1.53 2.47 3.46; C8 -2.70 1.26 2.11; H9 -2.65 0.31 2.67; H10 -3.61 1.78 2.41; O11 -1.48 3.35 1.62; Ir(s) -0.02 0.72 0.15; Ir(s) -2.82 0.76 0.06; Ir(s) -0.01 3.51 0.06; Ir(s) -2.86 3.51 0.06"}, "run_times": ["a search for a fragment's poses with the learned potential PET-MAD (91 atoms): 749 s on 16 vCPUs (Intel Xeon).", "relaxations with a learned potential, and not DFT (91 atoms): 20 s on one shared H100.", "rev-vdW-DF2 relaxation of a slab, 6 runs (80 to 91 atoms): 58 to 350 s each on 16 vCPUs (AMD EPYC, Intel Xeon).", "rev-vdW-DF2 single point on a slab, with a search for lower electronic states, 3 runs (80 to 91 atoms): 29 to 641 s each on 16 vCPUs (AMD EPYC).", "r²SCAN+rVV10 single point on a slab, with a search for lower electronic states, 2 runs (80 to 91 atoms): 193 to 262 s each on 16 vCPUs (AMD EPYC).", "optB88-vdW single point on a slab, with a search for lower electronic states, 2 runs (80 to 91 atoms): 49 to 68 s each on 16 vCPUs (AMD EPYC).", "RPBE single point on a slab, with a search for lower electronic states, 2 runs (80 to 91 atoms): 56 to 85 s each on 16 vCPUs (AMD EPYC, Intel Xeon).", "rev-vdW-DF2 force constants of an adsorbate by finite differences in the DFT code, 2 runs (91 atoms): 1,207 to 2,475 s each on 16 vCPUs (Intel Xeon)."]}